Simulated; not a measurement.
{"series": "A free film of a compound in the phase rutile (P4₂/mnm) with (101) faces, 6 layers of cations thick, at +2% biaxial strain, bare", "what_changes": "the compound", "about": "These values are gathered from the members' own records, and the series may have further members that aren't given here. A pair of members is compared in the methods that have both. The methods disagree on it if two put it in opposite orders, each by more than any stated margin, and it's otherwise too close to tell if one is within that margin. Signs are counted likewise. A percentage is null where the mean size is within the margin. Agreement between methods doesn't show that they're right.", "quantities": [{"quantity": "the mean surface energy of its two faces, in J/m²", "methods_and_checks": ["Single points, in VASP unless another code is named, on r²SCAN+rVV10 structures that the learned potential PET-MAD searched, at 0 K with static nuclei. One-shot HSE06 is HSE06's energy and levels on r²SCAN+rVV10's orbitals, without self-consistency. r²SCAN+rVV10's bare surface energies, as means over Wulff shapes, against 17 measured on oxides, nearly all by calorimetry on powders: 28% off on average (our mark is 25%), and 7 are too large in size; the changes between them are 79% off (mark 50%), and 37 of 49 go the right way. This missed our marks. The measurements disagree too: monoclinic ZrO2 has 3.45 J/m² by its heat of solution (Radha et al., 2009), and 1.93 by that of adsorbing water (Drazin and Castro, 2015). r²SCAN+rVV10's shifts of the outer atoms, against 18 from diffraction on TiO2, Al2O3, MgO and ZnO: 64% off on average (our mark is 40%), and 12 are too large in size; 16 of 18 have the right sign. This missed our marks. A search with twice the effort, from another seed, found a lower form, by over 0.02 J/m², in 0 of 40 bare films that keep their phase. The largest gain was 0.00 J/m², or 0% of their mean surface energy. The records give the forms so found, but a film with no such start may have missed as much."], "members": [{"member": "TiO2", "r²SCAN+rVV10": 1.399, "r²SCAN": 1.181, "PBEsol": 1.077, "LDA": 1.3, "one-shot HSE06": 1.033, "HSE06": 1.048}, {"member": "SnO2", "r²SCAN+rVV10": 1.963, "r²SCAN": 1.762, "PBEsol": 1.601, "LDA": 1.834, "one-shot HSE06": 1.684}, {"member": "GeO2", "r²SCAN+rVV10": 1.875, "r²SCAN": 1.603, "PBEsol": 1.392, "LDA": 1.704, "one-shot HSE06": 1.401}], "agreement": {"margin": 0.02, "all methods": {"on_each_member's_sign": {"agree": 3, "disagree": 0}, "on_each_pair's_order": {"agree": 3, "disagree": 0}}, "r²SCAN against r²SCAN+rVV10": {"on_each_member's_sign": {"agree": 3, "disagree": 0}, "on_each_pair's_order": {"agree": 3, "disagree": 0}, "mean_difference": -0.23, "mean_absolute_difference_as_percent_of_the_mean_size": 13.2, "mean_absolute_difference_in_changes_between_members_as_percent_of_their_mean_size": 12.6}, "PBEsol against r²SCAN+rVV10": {"on_each_member's_sign": {"agree": 3, "disagree": 0}, "on_each_pair's_order": {"agree": 3, "disagree": 0}, "mean_difference": -0.389, "mean_absolute_difference_as_percent_of_the_mean_size": 22.3, "mean_absolute_difference_in_changes_between_members_as_percent_of_their_mean_size": 28.5}, "LDA against r²SCAN+rVV10": {"on_each_member's_sign": {"agree": 3, "disagree": 0}, "on_each_pair's_order": {"agree": 3, "disagree": 0}, "mean_difference": -0.133, "mean_absolute_difference_as_percent_of_the_mean_size": 7.6, "mean_absolute_difference_in_changes_between_members_as_percent_of_their_mean_size": 12.8}, "one-shot HSE06 against r²SCAN+rVV10": {"on_each_member's_sign": {"agree": 3, "disagree": 0}, "on_each_pair's_order": {"agree": 3, "disagree": 0}, "mean_difference": -0.373, "mean_absolute_difference_as_percent_of_the_mean_size": 21.4, "mean_absolute_difference_in_changes_between_members_as_percent_of_their_mean_size": 34.6}}}, {"quantity": "the film's energy over the compound's usual crystal, in meV per cation", "methods_and_checks": ["Single points, in VASP unless another code is named, on r²SCAN+rVV10 structures that the learned potential PET-MAD searched, at 0 K with static nuclei. One-shot HSE06 is HSE06's energy and levels on r²SCAN+rVV10's orbitals, without self-consistency. r²SCAN+rVV10's bare surface energies, as means over Wulff shapes, against 17 measured on oxides, nearly all by calorimetry on powders: 28% off on average (our mark is 25%), and 7 are too large in size; the changes between them are 79% off (mark 50%), and 37 of 49 go the right way. This missed our marks. The measurements disagree too: monoclinic ZrO2 has 3.45 J/m² by its heat of solution (Radha et al., 2009), and 1.93 by that of adsorbing water (Drazin and Castro, 2015). r²SCAN+rVV10's shifts of the outer atoms, against 18 from diffraction on TiO2, Al2O3, MgO and ZnO: 64% off on average (our mark is 40%), and 12 are too large in size; 16 of 18 have the right sign. This missed our marks. A search with twice the effort, from another seed, found a lower form, by over 0.02 J/m², in 0 of 40 bare films that keep their phase. The largest gain was 0.00 J/m², or 0% of their mean surface energy. The records give the forms so found, but a film with no such start may have missed as much."], "members": [{"member": "TiO2", "r²SCAN+rVV10": 408.5, "r²SCAN": 342.1, "PBEsol": 316.8, "LDA": 402.9, "one-shot HSE06": 313.3, "HSE06": 317.1}, {"member": "SnO2", "r²SCAN+rVV10": 606.1, "r²SCAN": 539.2, "PBEsol": 485.5, "LDA": 578.6, "one-shot HSE06": 524.8}, {"member": "GeO2", "r²SCAN+rVV10": 499.4, "r²SCAN": 422.4, "PBEsol": 362.0, "LDA": 468.0, "one-shot HSE06": 379.3}], "agreement": {"margin": 3.0, "all methods": {"on_each_member's_sign": {"agree": 3, "disagree": 0}, "on_each_pair's_order": {"agree": 3, "disagree": 0}}, "r²SCAN against r²SCAN+rVV10": {"on_each_member's_sign": {"agree": 3, "disagree": 0}, "on_each_pair's_order": {"agree": 3, "disagree": 0}, "mean_difference": -70.1, "mean_absolute_difference_as_percent_of_the_mean_size": 13.9, "mean_absolute_difference_in_changes_between_members_as_percent_of_their_mean_size": 5.4}, "PBEsol against r²SCAN+rVV10": {"on_each_member's_sign": {"agree": 3, "disagree": 0}, "on_each_pair's_order": {"agree": 3, "disagree": 0}, "mean_difference": -117.0, "mean_absolute_difference_as_percent_of_the_mean_size": 23.1, "mean_absolute_difference_in_changes_between_members_as_percent_of_their_mean_size": 23.1}, "LDA against r²SCAN+rVV10": {"on_each_member's_sign": {"agree": 3, "disagree": 0}, "on_each_pair's_order": {"agree": 3, "disagree": 0}, "mean_difference": -21.5, "mean_absolute_difference_as_percent_of_the_mean_size": 4.3, "mean_absolute_difference_in_changes_between_members_as_percent_of_their_mean_size": 13.1}, "one-shot HSE06 against r²SCAN+rVV10": {"on_each_member's_sign": {"agree": 3, "disagree": 0}, "on_each_pair's_order": {"agree": 3, "disagree": 0}, "mean_difference": -98.9, "mean_absolute_difference_as_percent_of_the_mean_size": 19.6, "mean_absolute_difference_in_changes_between_members_as_percent_of_their_mean_size": 19.6}}}, {"quantity": "the film's gap, in eV", "methods_and_checks": ["Single points, in VASP unless another code is named, on r²SCAN+rVV10 structures that the learned potential PET-MAD searched, at 0 K with static nuclei. One-shot HSE06 is HSE06's energy and levels on r²SCAN+rVV10's orbitals, without self-consistency. The crystals' ionisation energies in HSE06, one-shot or self-consistent, against 9 from photoemission on oxides and GaN: 7% off on average (our mark is 10%), and 3 are too large in size; the changes between them are 71% off (mark 50%), and 24 of 27 go the right way. This missed our marks. A search with twice the effort, from another seed, found a lower form, by over 0.02 J/m², in 0 of 40 bare films that keep their phase. The largest gain was 0.00 J/m², or 0% of their mean surface energy. The records give the forms so found, but a film with no such start may have missed as much. One-shot gaps are wider than self-consistent ones by 10% in TiO2, 32% in CeO2, and within 5% of them in our other compounds that had both."], "members": [{"member": "TiO2", "r²SCAN+rVV10": 2.42, "one-shot HSE06": 4.02, "HSE06": 3.61}, {"member": "SnO2", "r²SCAN+rVV10": 1.09, "one-shot HSE06": 2.11}, {"member": "GeO2", "r²SCAN+rVV10": 2.69, "one-shot HSE06": 3.88}], "agreement": {"margin": 0.05, "all methods": {"on_each_member's_sign": {"agree": 3, "disagree": 0}, "on_each_pair's_order": {"agree": 2, "disagree": 1}}, "one-shot HSE06 against r²SCAN+rVV10": {"on_each_member's_sign": {"agree": 3, "disagree": 0}, "on_each_pair's_order": {"agree": 2, "disagree": 1}, "mean_difference": 1.27, "mean_absolute_difference_as_percent_of_the_mean_size": 61.5, "mean_absolute_difference_in_changes_between_members_as_percent_of_their_mean_size": 36.2}}}, {"quantity": "the crystal's ionisation energy through the film's faces, as their mean, in eV", "methods_and_checks": ["Single points, in VASP unless another code is named, on r²SCAN+rVV10 structures that the learned potential PET-MAD searched, at 0 K with static nuclei. One-shot HSE06 is HSE06's energy and levels on r²SCAN+rVV10's orbitals, without self-consistency. The crystals' ionisation energies in HSE06, one-shot or self-consistent, against 9 from photoemission on oxides and GaN: 7% off on average (our mark is 10%), and 3 are too large in size; the changes between them are 71% off (mark 50%), and 24 of 27 go the right way. This missed our marks. A search with twice the effort, from another seed, found a lower form, by over 0.02 J/m², in 0 of 40 bare films that keep their phase. The largest gain was 0.00 J/m², or 0% of their mean surface energy. The records give the forms so found, but a film with no such start may have missed as much. One-shot gaps are wider than self-consistent ones by 10% in TiO2, 32% in CeO2, and within 5% of them in our other compounds that had both."], "members": [{"member": "TiO2", "r²SCAN+rVV10": 6.78, "one-shot HSE06": 7.45, "HSE06": 7.46}, {"member": "SnO2", "r²SCAN+rVV10": 7.67, "one-shot HSE06": 8.54}, {"member": "GeO2", "r²SCAN+rVV10": 8.63, "one-shot HSE06": 9.53}], "agreement": {"margin": 0.05, "all methods": {"on_each_member's_sign": {"agree": 3, "disagree": 0}, "on_each_pair's_order": {"agree": 3, "disagree": 0}}, "one-shot HSE06 against r²SCAN+rVV10": {"on_each_member's_sign": {"agree": 3, "disagree": 0}, "on_each_pair's_order": {"agree": 3, "disagree": 0}, "mean_difference": 0.813, "mean_absolute_difference_as_percent_of_the_mean_size": 10.6, "mean_absolute_difference_in_changes_between_members_as_percent_of_their_mean_size": 12.4}}}, {"quantity": "the mean surface stress, in N/m", "methods_and_checks": ["Single points, in VASP unless another code is named, on r²SCAN+rVV10 structures that the learned potential PET-MAD searched, at 0 K with static nuclei. One-shot HSE06 is HSE06's energy and levels on r²SCAN+rVV10's orbitals, without self-consistency. It hasn't been checked against measurements. A search with twice the effort, from another seed, found a lower form, by over 0.02 J/m², in 0 of 40 bare films that keep their phase. The largest gain was 0.00 J/m², or 0% of their mean surface energy. The records give the forms so found, but a film with no such start may have missed as much."], "members": [{"member": "TiO2", "r²SCAN+rVV10": -0.75}, {"member": "SnO2", "r²SCAN+rVV10": 2.74}, {"member": "GeO2", "r²SCAN+rVV10": -3.43}]}]}